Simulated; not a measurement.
{"formula": "Ti5ZnAl2", "space_group": "I4/mmm", "property": "electric field gradients and quadrupole couplings", "method": {"name": "r²SCAN", "program": "dft", "known_error": "In our tests on 74 crystals, none a known magnet or with a U, 83 quadrupole couplings lay typically 10% from the measured ones, but small ones can be far off, and in four salts with nearly degenerate d orbitals Fe's Mössbauer splittings were mostly 1.6 to 3 times too large."}, "notes": ["The gradients are for atoms at rest. Vzz is the tensor's principal value of largest size. A coupling is the size of eQVzz/h, for the isotope's tabulated quadrupole moment Q (Stone, IAEA, INDC(NDS)-0833, 2021). A site's number counts its element's sites in the structure's order.", "The gradients are those of the magnetic state, whose order, uneven filling of the orbitals or slight distortion can give a site a gradient or an asymmetry that the structure's symmetry forbids. Where it makes a site's atoms differ, the largest is given. An NQR line leaves out the hyperfine field of that order, which would split it."], "caution": "Some of these results are doubtful; see the notes after them.", "values": {"sites": {"Ti1": {"Vzz_1e21_V_per_m2": -2.21, "asymmetry": 0.0, "isotope": "49Ti", "quadrupole_coupling_size_MHz": 13.2, "highest_NQR_line_MHz": 2.83}, "Ti2": {"Vzz_1e21_V_per_m2": 2.15, "asymmetry": 0.96, "isotope": "49Ti", "quadrupole_coupling_size_MHz": 12.8, "highest_NQR_line_MHz": 2.47}, "Zn": {"Vzz_1e21_V_per_m2": 0.71, "asymmetry": 0.0, "isotope": "67Zn", "quadrupole_coupling_size_MHz": 2.08, "highest_NQR_line_MHz": 0.624}, "Al": {"Vzz_1e21_V_per_m2": -1.88, "asymmetry": 0.0, "Vzz_axis": "along c", "isotope": "27Al", "quadrupole_coupling_size_MHz": 6.67, "highest_NQR_line_MHz": 2.0}}}, "structure": {"cell": {"a": 4.005, "c": 16.051}, "sites": [["Ti", "2a", 0, 0, 0], ["Ti", "8g", 0, 0.5, 0.1263], ["Zn", "2b", 0, 0, 0.5], ["Al", "4e", 0, 0, 0.2493]], "relaxed_in": "r²SCAN", "starting_structure": "a calculated one from the Alexandria database"}, "ground_state": {"method": "r²SCAN", "program": "dft", "energy_above_hull_meV_per_atom": 53, "magnetic_order": "ferrimagnetic", "kind_of_order_is_decided_in_this_method": false}, "notes_on_the_results": {"notes": ["By Löwdin's projections, Al's p orbital along the axis of Vzz holds 1.01 electrons, and the two across it 0.79 each on average. These counts move charge from anions to cations, so they compare only between sites with like neighbours, and to about 0.03 electron. In our tests such counts followed large changes of a gradient, but not always those of about 10%.", "At Ti1, Ti2 and Zn, a coarser mesh of k-points may change the gradient by up to a quarter, or by 0.04 × 10²¹ V/m² where it is small.", "Where the asymmetry is near 1, Vzz's sign and axis say little.", "The remaining notes are on the crystal's structure and ground state.", "The magnetic order is undecided, since the lowest states are too close to rank with confidence. DFT often gives a metal weak moments that the real one lacks, so this one's may not be real."]}, "run_times": {"this_property": ["r²SCAN single point with electric field gradients, 2 runs (8 atoms, spin-polarised): 50 s (1,600 k-points) and 62 s (3,087 k-points) on 16 vCPUs (AMD EPYC).", "r²SCAN single point (8 atoms, 784 k-points, spin-polarised): 1.9 min on 4 vCPUs (AMD EPYC).", "Together these used 37 vCPU-minutes."]}}